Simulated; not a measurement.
{"formula": "Y2MgZn3Ga4", "space_group": "P-4m2", "property": "relaxed structure and formation energy", "method": {"name": "r²SCAN", "program": "dft", "known_error": "On alloys and other crystals with few anions or none in our tests, it missed measured formation enthalpies by 0.05 eV per atom and volumes by 1.5% on average. Its competing phases and elements may have used any of our builds. Put on one zero, their energies agreed within 0.13 meV per atom in nine of ten, but about one magnetic run in fifty ended in another state."}, "notes": ["A learned potential took the relaxation's first steps, and DFT finished it. No distortion of lower symmetry was looked for, except any that an order of spins or orbitals brings, so the crystal may be unstable against one.", "The hull is built from a list of measured and predicted phases of these elements, in the same method. Most of those were relaxed by a learned potential and then loosely by DFT, which in a few left the potential's cell as it was.", "In our tests the cohesive energies of 22 transition metals missed by 0.4 eV per atom on average, and a compound carries its elements' errors in proportion.", "The states at the Fermi level are averaged over about 0.1 eV.", "A label such as Zn1 counts that element's sites, in the structure's order.", "Our list of phases has no other structure of this formula, so none was compared."], "values": {"formation_energy_eV_per_atom": -0.481, "energy_above_hull_meV_per_atom": 48, "cohesive_energy_eV_per_atom": 3.05, "band_gap_eV": 0.0, "states_at_fermi_level_per_eV_per_atom": 0.23, "unenhanced_sommerfeld_coefficient_mJ_per_K2_per_mol_of_atoms": 0.53, "density_g_per_cm3": 6.03, "volume_Å3_per_atom": 18.64, "magnetic_order": "none", "dimensions_of_bonding": 3, "is_polar": false, "nearest_neighbours_Å": {"Zn–Ga": 2.38, "Mg–Ga": 2.62, "Y–Zn": 3.13}, "neighbours": {"Y": "6 Zn (4 at 3.13 and 2 at 3.52 Å), 8 Ga (4 at 3.16 and 4 at 3.35 Å) and 2 Mg at 3.52 Å", "Mg": "4 Ga at 2.62 Å, 4 Zn at 2.91 Å and 4 Y at 3.52 Å [distorted cuboctahedron]", "Zn1": "4 Ga at 2.62 Å, 4 Mg at 2.91 Å and 4 Y at 3.52 Å [distorted cuboctahedron]", "Zn2": "5 Ga (1 at 2.38 and 4 at 2.54 Å) and 4 Y at 3.13 Å", "Ga1 and Ga2": "4 Zn at 2.54 Å, 4 Ga at 2.91 Å and 4 Y at 3.35 Å [distorted cuboctahedron]", "Ga3": "3 Zn (1 at 2.38 and 2 at 2.62 Å), 2 Mg at 2.62 Å and 4 Y at 3.16 Å"}, "lowest_mixture_of_other_formulas": [{"formula": "YGa2", "space_group": "P6/mmm", "share_of_atoms": 0.45, "formation_energy_eV_per_atom": -0.773, "structure_is_from": "the Materials Project"}, {"formula": "MgZn2", "space_group": "P6_3/mmc", "share_of_atoms": 0.3, "formation_energy_eV_per_atom": -0.165, "structure_is_from": "the Materials Project"}, {"formula": "YZn2Ga2", "space_group": "I4/mmm", "share_of_atoms": 0.25, "formation_energy_eV_per_atom": -0.524, "structure_is_by_analogy": true}], "energy_above_that_mixture_meV_per_atom": 48}, "structure": {"cell": {"a": 4.114, "c": 11.012}, "sites": [["Y", "2g", 0, 0.5, 0.2596], ["Mg", "1a", 0, 0, 0], ["Zn", "1b", 0.5, 0.5, 0], ["Zn", "2g", 0, 0.5, 0.6359], ["Ga", "1c", 0.5, 0.5, 0.5], ["Ga", "1d", 0, 0, 0.5], ["Ga", "2g", 0, 0.5, 0.8525]], "relaxed_in": "r²SCAN", "before_relaxation": {"source": "a calculated one from the Alexandria database", "space_group": "P-4m2", "cell": {"a": 4.167, "c": 11.028}, "sites": [["Y", "2g", 0, 0.5, 0.2596], ["Mg", "1a", 0, 0, 0], ["Zn", "1b", 0.5, 0.5, 0], ["Zn", "2g", 0, 0.5, 0.6357], ["Ga", "1c", 0.5, 0.5, 0.5], ["Ga", "1d", 0, 0, 0.5], ["Ga", "2g", 0, 0.5, 0.853]]}}, "notes_on_the_results": {"notes": ["The formation energy is relative to hcp Y (ferromagnetic in r²SCAN, unlike the real metal; the moments lower that metal by about 40 meV per Y atom), hcp Mg, hcp Zn and α-Ga.", "No lower state came from starting with parallel spins."]}, "run_times": {"relaxation_and_ground_state": ["The learned potential PET-MAD, first guess at the structure, which DFT may not use (10 atoms): 10 s on 4 vCPUs (Intel Xeon).", "r²SCAN single point, 5 runs (10 atoms): from 11 s (196 k-points, light settings) to 20 s (64 k-points, spin-polarised) on 4 vCPUs (AMD EPYC), summing to 84 s.", "r²SCAN relaxation (10 atoms, 196 k-points, 5 steps): 32 s on 4 vCPUs (AMD EPYC).", "r²SCAN relaxation (10 atoms, 432 k-points, 3 steps): 13 s on 16 vCPUs (AMD EPYC).", "r²SCAN single point with band energies (10 atoms, 256 k-points, bands at 115 k-points): 10 s on 16 vCPUs (AMD EPYC).", "Together these used 15 vCPU-minutes."]}}